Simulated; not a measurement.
{"reaction": "InMe2(NHEt) → InMe2 + NHEt", "what": "Loss of NHEt from (ethylamido)dimethylindium as a radical, in the gas", "ligands": {"Me": "methyl", "NHEt": "ethylamido"}, "about": "Each species is calculated as one uncharged molecule in vacuum, in its lowest form found, whatever its form in a real solid, liquid or vapour. Molecules are chosen to fill series, and some have never been made.", "series": ["Loss of NHEt from MMe2(NHEt) as a radical, in the gas", "Loss of X from InMe2X as a radical, in the gas"], "method": {"program": "The DFT code, in Gaussian basis sets, with all electrons and scalar relativity (X2C).", "structures": "Shapes, conformers and spins were searched with the learned potential OrbMol-v2. The lowest few of each spin were then relaxed in PBE0-D3(BJ), which also gave the harmonic vibrations. That used x2c-TZVPPall on C and H, and the energies' basis on other atoms.", "energies": "Single points on those structures, each with a search for lower electronic states, in x2c-TZVPPall (quadruple zeta from K on) with added diffuse functions, and with no counterpoise correction. Open shells are unrestricted, and so is a singlet where that lowers it. Each species has the spin that is lowest in ωB97M-V, which is the main method. ωB97M(2) is a double hybrid.", "CCSD(T)": "On restricted Hartree–Fock orbitals, in x2c-TZVPPall, plus MP2's change on going to x2c-QZVPPall with added diffuse functions. Hf to Hg instead have cc-pwCVTZ-PP and cc-pwCVQZ-PP, with core potentials. The valence is correlated, with any shells just under it, and the rest is frozen. It isn't extrapolated to a complete basis.", "thermal_terms": "An ideal gas at 1 bar, of rigid rotors with PBE0-D3(BJ)'s unscaled harmonic vibrations. The entropy of modes under about 100 cm⁻¹ is damped by Grimme's formula. Only one conformer counts, so entropies and free energies of floppy molecules are rough. All the methods share these terms, and the spin–orbit shift.", "charges_and_bond_orders": "Intrinsic charges and spin populations come from the DFT code's own form of intrinsic atomic orbitals, and bond orders are Wiberg–Mayer indices in similar orbitals.", "spin_orbit_coupling": "Its shift is that of self-consistent two-component PBE0, in a triple-zeta basis with spin–orbit core potentials on heavy atoms. A light degenerate radical has its first-order lowering instead, and a free F, Cl or Br atom has its hydride's shift plus that lowering (an atom's from the DFT code's built-in PBE atom)."}, "check_against_measurements": "This reaction counts as unchecked, as the check had too few cases like it. On 36 measured main-group bond enthalpies (nearly all to H, halogens or alkyls, and none of them to Ga or In), ωB97M-V is off by a mean of 10 kJ/mol (3.1%), and passes the marks that were set beforehand.", "check_of_the_search": "Of 139 random reactions that were searched again, with 2.5 times the effort and other random starts, 0 of 263 species and 2 of 32 saddles came out over 4 kJ/mol lower. The largest fall in a barrier was 41 kJ/mol (13%). The reaction enthalpies moved by a mean of 0.1 kJ/mol (0.04%). That leaves out 1 whose repeat hadn't ended.", "products_less_reactants": {"enthalpy_at_298_K_kJ_per_mol": {"ωB97M-V": 290.6, "PBE0-D3(BJ)": 275.4, "r²SCAN-D4": 264.8, "ωB97M(2)": 297.6, "CCSD(T)": 296.0}, "agreement": "The 5 values agree on its sign. They span 33 kJ/mol, or 11% of ωB97M-V's.", "its_parts_kJ_per_mol": {"ωB97M-V electronic energy": 304.8, "spin–orbit shift": -0.2, "PBE0-D3(BJ) zero-point energy": -15.2, "heating to 298 K": 1.2}, "PBE0-D3(BJ)_entropy_at_298_K_J_per_mol_K": 174, "ωB97M-V_Gibbs_energy_at_1_bar_kJ_per_mol": {"298 K": 239, "500 K": 201, "700 K": 164}, "D3(BJ)_dispersion's_part_of_PBE0's_value_kJ_per_mol": 8.7}, "the_broken_bond_in_PBE0-D3(BJ)": {"ligand": "NHEt", "distances_Å": {"In–N": 2.029}, "bond_order": 0.96, "relaxed_force_constant_N_per_m": 275, "ligand's_intrinsic_charge_e": -0.37, "ligand's_Bader_charge_e": -0.57, "electronic_energy_to_part_the_unrelaxed_fragments_kJ_per_mol": 303, "their_relaxation_afterwards_kJ_per_mol": {"the rest": -7, "the ligand": -8}}, "ceilings_on_the_rate": {"method": "A rough ceiling, as no path was searched: the equilibrium constant, times the rate at which the two products would rejoin if every collision of hard spheres 5 Å across did so, and at most kT/h. A barrier to rejoining, a change of spin or the need to line up makes the real rate lower, perhaps by powers of ten. It's the forward rate alone, in the high-pressure limit, so a small molecule at a reactor's pressure can be far slower, and a surface far faster. The rates aren't checked against measurements, and an error of 10 kJ/mol changes one 8-fold at 300 °C. The methods share their entropies, whose error can be tenfold too, and isn't in the spread.", "200 °C": {"log10_of_the_rate_per_s": {"ωB97M-V": -13.0, "PBE0-D3(BJ)": -11.3, "r²SCAN-D4": -10.1, "ωB97M(2)": -13.7, "CCSD(T)": -13.6}, "spread_across_methods_in_powers_of_ten": 3.6, "in_ωB97M-V": {"set_by": "the products' parting", "ΔH_kJ_per_mol": 289, "log10_of_the_prefactor_of_exp(−ΔH/RT)_per_s": 19.0}}, "300 °C": {"log10_of_the_rate_per_s": {"ωB97M-V": -7.3, "PBE0-D3(BJ)": -5.9, "r²SCAN-D4": -5.0, "ωB97M(2)": -8.0, "CCSD(T)": -7.8}, "spread_across_methods_in_powers_of_ten": 3.0, "in_ωB97M-V": {"set_by": "the products' parting", "ΔH_kJ_per_mol": 288, "log10_of_the_prefactor_of_exp(−ΔH/RT)_per_s": 19.0}}, "400 °C": {"log10_of_the_rate_per_s": {"ωB97M-V": -3.4, "PBE0-D3(BJ)": -2.2, "r²SCAN-D4": -1.4, "ωB97M(2)": -3.9, "CCSD(T)": -3.8}, "spread_across_methods_in_powers_of_ten": 2.5, "in_ωB97M-V": {"set_by": "the products' parting", "ΔH_kJ_per_mol": 287, "log10_of_the_prefactor_of_exp(−ΔH/RT)_per_s": 18.9}}}, "species": [{"species": "InMe2(NHEt)", "name": "(ethylamido)dimethylindium", "formula": "C4H12InN", "spin": "singlet", "starts_relaxed": {"by the learned potential": 32, "by DFT, until clearly higher": 3}, "in_PBE0-D3(BJ)": {"bonds_to_the_centre": [{"ligand": "Me", "count": 2, "distances_Å": {"In–C": 2.15}, "bond_order": 0.86, "relaxed_force_constant_N_per_m": 194, "ligand's_intrinsic_charge_e": -0.31}, {"ligand": "NHEt", "count": 1, "distances_Å": {"In–N": 2.029}, "bond_order": 0.96, "relaxed_force_constant_N_per_m": 275, "ligand's_intrinsic_charge_e": -0.37}], "angles_degrees": {"C–In–C": [133], "C–In–N": [112, 114]}, "centre's_charge_e": {"intrinsic": 0.99, "Bader": 1.33}, "dipole_moment_D": 0.57, "highest_filled_level_eV": -6.02, "orbital_gap_eV": 5.49, "zero_point_energy_kJ_per_mol": 400.6, "entropy_at_298_K_J_per_mol_K": 442, "strongest_harmonic_infrared_bands_[cm⁻¹,km/mol]": [[438, 73], [736, 61], [1160, 112], [2979, 82], [3111, 82]], "atoms_Å": "In 0.000 0.000 0.000; C -0.827 -0.207 1.973; H -0.665 -1.223 2.335; H -0.326 0.480 2.657; H -1.895 0.004 1.984; C -0.847 0.511 -1.910; H -0.298 1.348 -2.345; H -1.897 0.785 -1.822; H -0.761 -0.339 -2.588; C 3.788 0.905 -1.230; C 2.824 -0.271 -1.292; N 1.985 -0.400 -0.126; H 4.457 0.811 -0.370; H 3.240 1.844 -1.124; H 4.406 0.963 -2.131; H 3.400 -1.191 -1.467; H 2.181 -0.156 -2.171; H 2.517 -0.604 0.707"}}, {"species": "InMe2", "name": "dimethylindium", "formula": "C2H6In", "spin": "doublet", "⟨S²⟩_in_ωB97M-V": 0.754, "starts_relaxed": {"by the learned potential": 16, "by DFT, until clearly higher": 1}, "in_PBE0-D3(BJ)": {"bonds_to_the_centre": [{"ligand": "Me", "count": 2, "distances_Å": {"In–C": 2.196}, "bond_order": 0.87, "relaxed_force_constant_N_per_m": 154, "ligand's_intrinsic_charge_e": -0.31}], "angles_degrees": {"C–In–C": [118]}, "centre's_charge_e": {"intrinsic": 0.63, "Bader": 0.77}, "centre's_intrinsic_spin_population": 0.71, "dipole_moment_D": 0.25, "highest_filled_level_eV": -4.88, "orbital_gap_eV": 2.68, "zero_point_energy_kJ_per_mol": 181.3, "entropy_at_298_K_J_per_mol_K": 340, "strongest_harmonic_infrared_bands_[cm⁻¹,km/mol]": [[467, 48], [718, 47], [3043, 39], [3134, 24], [3164, 14]], "atoms_Å": "In 0.000 0.000 0.000; C 1.225 0.946 -1.559; H 1.843 1.720 -1.097; H 1.878 0.186 -1.992; H 0.613 1.384 -2.345; C 0.968 -0.555 1.892; H 0.259 -0.539 2.718; H 1.372 -1.564 1.794; H 1.788 0.138 2.093"}}, {"species": "NHEt", "name": "ethylaminyl radical", "formula": "C2H6N", "smiles": "CC[NH]", "spin": "doublet", "⟨S²⟩_in_ωB97M-V": 0.754}], "run_times": ["search over shapes, conformers and spins, with the learned potential OrbMol-v2, 3 runs (9 to 18 atoms): 15 to 127 s each on 4 vCPUs (AMD EPYC, Intel Xeon).", "PBE0-D3(BJ) relaxations and vibrations, in the DFT code (18 atoms): 224 s on 8 vCPUs (AMD EPYC).", "single points in four functionals, with PBE0's charges and bond orders, in the DFT code (18 atoms): 119 s on 8 vCPUs (AMD EPYC).", "PBE0-D3(BJ) relaxations and vibrations, in the DFT code, 2 runs (9 atoms): 27 to 76 s each on 4 vCPUs (AMD EPYC).", "single points in four functionals, with PBE0's charges and bond orders, in the DFT code, 2 runs (9 atoms): 35 to 70 s each on 4 vCPUs (AMD EPYC).", "PBE0 single points without and with spin–orbit coupling, in the DFT code, 3 runs (9 to 18 atoms): 17 to 22 s each on 4 vCPUs (AMD EPYC).", "CCSD(T) in a triple-zeta basis, and MP2 in a quadruple-zeta one, in the DFT code (18 atoms): 246 s on 16 vCPUs (AMD EPYC).", "CCSD(T) in a triple-zeta basis, and MP2 in a quadruple-zeta one, in the DFT code, 2 runs (9 atoms): 43 to 49 s each on 8 vCPUs (AMD EPYC).", "PBE0-D3(BJ) single points of the two unrelaxed fragments, in the DFT code (9 atoms): 14 s on 4 vCPUs (AMD EPYC)."]}